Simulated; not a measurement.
{"material": "amorphous SiO₂/largely crystalline HfO₂ with an oxide layer of Ba, at 10.9×10¹⁴ cations/cm²", "family": "thinner and thicker dipole layers between amorphous silica and largely crystalline hafnia", "design": {"dopant": "Ba", "codopant": null, "share": 50, "cations": 12}, "added_cations_1e14_per_cm2": {"Ba": 10.88}, "method": "Learned potentials made this structure. NEP89 quenched the two films, and PET-MAD relaxed them, and then, with every mass set to 25 u, melted the middle of the stack at 5000 K, held it at 3200 K for 4.5 ps, cooled it to 1400 K in 9 ps and then to 100 K, and relaxed it. r²SCAN at 500 eV (PAW, Γ point, dipole correction) then relaxed it for up to 12 steps, towards 0.12 eV/Å. Atoms tagged 0 stayed where the potentials put them, and those tagged 2 moved as one body. The undoped stacks' and crystalline oxides' values were calculated beforehand in the DFT code, with the same PAW files. A threshold shift is the vacuum step of a blank, which is the same stack with a layer of HfO₂, less this stack's. The blank's layer has as many cations as this one. What HSE06 adds to the blank is taken from a blank with eight. No cell was tested for whether bonds still join the silica to the hafnia.", "check_against_measurements": "At this dose the method failed its check. With La, Al and Y, mean shifts from the blank were 0.37 V off, where predicting no shift gives 0.29, though the three came out in the measured order. From the stack with no layer, which wasn't the check's zero, they were 0.20 V off. The measured values were interpolated or scaled from other doses, and the other elements and quantities are unchecked at this one. No measured shift was compared for Ba.", "limits": "There is no silicon channel, gate metal or fixed charge, and the layer was put at the interface by hand. The potentials have no explicit long-range electrostatics. PET-MAD's energies favour large dipoles more than r²SCAN's do, so it probably exaggerates differences between layers. The slab's free faces can set its gap. The melt's height is fixed by an assumed volume for each oxide, which the added thickness mostly repeats.", "note": "This is one small glass. Its step scatters from glass to glass by 0.6 to 1.2 V, depending on the layer, so only the mean of many is a prediction. A state's shares are as the DFT code divides it among the atoms, and another division would give other shares.", "zero_of_the_shifts": "The blank only adds HfO₂ to HfO₂, which should shift nothing, yet its vacuum step lies 0.41 ± 0.05 V from that of the stack with no layer, for an unknown cause. So the zero of these shifts is unsure by about that much, and those from the blank were mostly more negative than the measured ones.", "threshold_shift_of_all_cells_V": {"mean": -1.905, "standard_error": 0.092, "cells": 128, "mean_from_the_stack_with_no_layer": -1.495}, "r2SCAN": {"vacuum_step_hafnia_less_silica_eV": -0.098, "slab_gap_eV": 3.381, "highest_filled_state_shares": {"O": 0.88, "Si": 0.0, "Hf": 0.0, "Ba": 0.12}, "lowest_empty_state_shares": {"O": 0.63, "Si": 0.16, "Hf": 0.03, "Ba": 0.17}, "threshold_shift_V": -1.452, "largest_force_left_eV_per_angstrom": 0.701, "dopants": {"Ba": {"effective_coordination_number": 4.96, "oxygen_bond_angstrom": 2.648, "share_of_its_oxygens_on_Si": 0.61, "share_of_its_oxygens_on_Hf": 0.33}}, "Si_O_Si_bridges": 42, "oxygens_on_one_Si": 12, "O_O_bonds": 0}, "structure_from_the_learned_potentials": {"cell_angstrom": [10.5, 10.5, 32.0], "elements": "O Si O Si O O O Si O O Si Si O O Si Si O Si O Si O O O O O O Si O O Si Si O Si O O O O O O O O O Si O Si Si Si Si O O O O O O O O Si Si O O O O Si Si O O Si O O O O Si O O Hf O Hf O O O O O O O Hf Hf O Hf O O O O O O O O O O O Hf O Hf O O O Hf Hf O Hf O Hf O O O O Hf O O O O O Hf Hf Hf O Hf O Hf O O O O O Hf Hf O Hf Hf Hf O Hf O Hf O Ba O O Ba Ba O O O O Ba Ba Ba Ba O O O Ba Ba O O Ba O Ba Ba", "tags": "100110101110011100010110001110011100100000011001011110001000101100111110121121111111111222122111222222212111222122212121222111112221211222211122111111111111111111111111", "positions_angstrom": [[5.814, 2.047, 12.841], [8.084, 5.656, 6.926], [2.458, 1.23, 8.122], [1.59, 1.052, 12.32], [4.025, 6.15, 10.258], [4.621, 7.228, 5.831], [2.28, 3.238, 10.152], [8.967, 0.831, 7.51], [3.851, 7.269, 12.591], [5.715, 8.207, 10.896], [3.012, 3.546, 11.529], [7.81, 8.662, 7.128], [7.625, 8.585, 8.761], [8.211, 6.43, 10.981], [3.046, 6.399, 11.51], [6.577, 9.162, 9.906], [8.011, 5.58, 8.554], [2.859, 3.557, 6.093], [8.404, 7.239, 6.599], [9.608, 1.14, 14.147], [5.014, 1.647, 7.569], [8.614, 8.445, 13.044], [10.179, 10.437, 14.999], [6.356, 9.006, 6.496], [0.539, 3.223, 8.291], [4.599, 8.04, 8.294], [5.9, 2.932, 11.551], [9.679, 4.396, 10.49], [6.237, 6.312, 12.699], [5.016, 5.669, 6.245], [3.93, 6.607, 8.721], [7.436, 10.032, 10.98], [1.206, 7.381, 9.512], [2.519, 4.984, 12.171], [9.648, 1.973, 6.562], [4.716, 5.544, 7.823], [1.22, 0.877, 10.686], [10.43, 6.488, 9.278], [6.643, 5.344, 6.161], [5.637, 10.237, 9.084], [2.336, 6.854, 8.478], [2.965, 3.714, 7.705], [6.07, 1.26, 8.716], [7.107, 4.051, 11.697], [5.477, 7.742, 12.458], [10.417, 3.417, 6.772], [4.815, 8.59, 6.765], [3.21, 8.964, 18.091], [9.85, 0.458, 8.805], [9.899, 9.795, 11.262], [8.457, 0.614, 13.065], [0.236, 1.708, 12.998], [1.714, 7.195, 11.068], [3.967, 4.629, 5.498], [7.546, 1.38, 8.069], [0.984, 8.976, 9.37], [8.512, 9.734, 12.17], [3.644, 0.997, 6.98], [3.87, 9.921, 6.55], [9.304, 4.615, 6.541], [4.555, 3.769, 11.277], [1.226, 3.705, 5.79], [9.093, 5.69, 9.811], [7.63, 5.558, 12.241], [8.76, 9.914, 6.723], [3.258, 1.998, 5.734], [0.263, 10.247, 9.98], [5.69, 8.72, 13.675], [6.178, 2.169, 10.078], [8.565, 5.393, 13.52], [2.627, 2.337, 12.518], [2.073, 2.758, 8.657], [3.197, 7.324, 20.886], [3.162, 9.049, 24.68], [8.331, 3.752, 21.278], [8.379, 7.693, 22.796], [1.409, 7.935, 24.966], [3.018, 10.291, 17.182], [1.309, 7.712, 22.807], [1.364, 3.798, 19.022], [3.437, 7.571, 17.255], [9.916, 4.972, 20.718], [8.362, 5.137, 22.742], [4.863, 3.987, 18.923], [3.377, 1.204, 22.292], [3.132, 6.019, 22.389], [4.974, 2.467, 22.833], [10.16, 0.022, 26.068], [8.408, 4.119, 26.494], [4.907, 4.119, 26.502], [6.611, 7.645, 20.791], [8.411, 1.313, 26.443], [1.412, 9.373, 26.492], [4.947, 7.66, 22.858], [4.986, 5.156, 22.429], [10.048, 7.671, 20.721], [10.159, 9.049, 24.679], [8.408, 9.371, 26.494], [4.909, 6.562, 26.445], [3.161, 5.269, 26.07], [10.156, 1.272, 24.484], [3.162, 0.018, 26.071], [1.406, 6.563, 26.437], [8.394, 10.426, 22.33], [1.405, 1.315, 26.441], [10.057, 1.121, 22.324], [10.037, 6.369, 22.335], [8.367, 2.427, 22.877], [6.66, 0.02, 26.071], [3.162, 3.799, 24.68], [8.408, 2.684, 24.968], [0.199, 10.217, 21.114], [6.656, 3.8, 24.681], [3.161, 1.272, 24.488], [4.91, 9.37, 26.498], [1.093, 3.751, 20.91], [6.654, 6.523, 24.489], [5.412, 1.789, 16.267], [6.657, 9.051, 24.678], [1.464, 2.146, 22.578], [10.159, 6.521, 24.484], [8.408, 7.935, 24.968], [6.658, 5.268, 26.072], [1.419, 8.642, 20.968], [3.065, 4.351, 21.147], [8.26, 8.964, 20.848], [4.931, 10.413, 22.748], [4.772, 8.936, 21.271], [1.412, 4.121, 26.494], [3.161, 6.522, 24.487], [4.913, 1.313, 26.447], [6.787, 2.357, 20.788], [8.411, 6.56, 26.438], [4.985, 3.643, 20.847], [6.658, 6.317, 22.354], [10.16, 3.797, 24.679], [4.909, 7.932, 24.969], [1.411, 2.683, 24.967], [10.16, 5.269, 26.067], [8.337, 9.528, 18.978], [6.627, 1.026, 22.357], [2.079, 4.721, 15.888], [4.908, 2.682, 24.971], [6.658, 1.274, 24.487], [7.809, 7.464, 15.281], [3.955, 1.837, 20.507], [6.798, 4.951, 20.69], [1.063, 6.126, 17.878], [6.068, 0.76, 18.59], [2.9, 9.917, 21.463], [9.186, 2.452, 14.934], [10.254, 7.586, 16.149], [9.924, 2.423, 20.825], [4.46, 0.375, 14.485], [8.946, 2.253, 10.781], [3.978, 6.216, 15.231], [3.127, 2.696, 17.6], [6.19, 5.761, 16.162], [2.166, 10.29, 13.037], [4.477, 9.11, 19.15], [6.798, 3.442, 15.132], [0.39, 4.276, 14.18], [1.775, 8.7, 18.93], [6.428, 10.121, 20.854], [5.624, 6.355, 18.604], [1.217, 5.178, 22.5], [10.381, 9.885, 17.558], [0.618, 8.353, 13.916]]}, "structure_after_r2SCAN": {"cell_angstrom": [10.5, 10.5, 32.0], "elements": "O Si O Si O O O Si O O Si Si O O Si Si O Si O Si O O O O O O Si O O Si Si O Si O O O O O O O O O Si O Si Si Si Si O O O O O O O O Si Si O O O O Si Si O O Si O O O O Si O O Hf O Hf O O O O O O O Hf Hf O Hf O O O O O O O O O O O Hf O Hf O O O Hf Hf O Hf O Hf O O O O Hf O O O O O Hf Hf Hf O Hf O Hf O O O O O Hf Hf O Hf Hf Hf O Hf O Hf O Ba O O Ba Ba O O O O Ba Ba Ba Ba O O O Ba Ba O O Ba O Ba Ba", "tags": "100110101110011100010110001110011100100000011001011110001000101100111110121121111111111222122111222222212111222122212121222111112221211222211122111111111111111111111111", "positions_angstrom": [[6.305, 2.132, 12.661], [8.084, 5.656, 6.926], [2.458, 1.23, 8.122], [1.568, 0.93, 12.334], [3.994, 6.068, 10.24], [4.621, 7.228, 5.831], [2.403, 3.215, 10.135], [8.967, 0.831, 7.51], [3.887, 7.223, 12.555], [5.667, 8.115, 10.778], [2.932, 3.525, 11.592], [7.81, 8.662, 7.128], [7.625, 8.585, 8.761], [8.322, 6.395, 10.972], [3.021, 6.383, 11.485], [6.584, 9.142, 9.916], [8.011, 5.58, 8.554], [2.859, 3.557, 6.093], [8.404, 7.239, 6.599], [9.645, 0.788, 14.358], [5.014, 1.647, 7.569], [8.967, 8.196, 13.031], [10.176, 10.102, 15.278], [6.356, 9.006, 6.496], [0.539, 3.223, 8.291], [4.599, 8.04, 8.294], [5.936, 3.02, 11.425], [9.64, 4.231, 10.337], [6.232, 6.208, 12.578], [5.016, 5.669, 6.245], [3.93, 6.607, 8.721], [7.427, 9.851, 11.113], [1.2, 7.386, 9.512], [2.43, 4.991, 12.153], [9.648, 1.973, 6.562], [4.716, 5.544, 7.823], [1.182, 0.885, 10.7], [10.43, 6.488, 9.278], [6.643, 5.344, 6.161], [5.637, 10.237, 9.084], [2.336, 6.854, 8.478], [2.965, 3.714, 7.705], [6.07, 1.26, 8.716], [7.008, 4.187, 11.182], [5.521, 7.646, 12.349], [10.417, 3.417, 6.772], [4.815, 8.59, 6.765], [2.881, 8.617, 17.485], [9.85, 0.458, 8.805], [9.858, 9.827, 11.232], [8.474, 0.269, 13.285], [0.234, 1.353, 13.168], [1.73, 7.225, 11.058], [3.967, 4.629, 5.498], [7.546, 1.38, 8.069], [0.984, 8.976, 9.37], [8.607, 9.49, 12.248], [3.644, 0.997, 6.98], [3.87, 9.921, 6.55], [9.304, 4.615, 6.541], [4.5, 3.708, 11.625], [1.226, 3.705, 5.79], [9.126, 5.613, 9.782], [7.598, 5.444, 12.075], [8.76, 9.914, 6.723], [3.258, 1.998, 5.734], [0.244, 10.248, 9.976], [5.918, 8.618, 13.505], [5.992, 2.185, 10.014], [8.391, 4.904, 13.321], [2.446, 2.331, 12.542], [2.073, 2.758, 8.657], [2.822, 6.779, 20.181], [2.86, 8.531, 24.05], [8.04, 3.244, 20.654], [8.104, 7.168, 22.162], [1.107, 7.416, 24.336], [2.803, 9.987, 16.659], [1.046, 7.166, 22.171], [0.958, 2.796, 18.403], [3.054, 7.289, 16.544], [9.681, 4.389, 20.094], [8.084, 4.613, 22.113], [4.636, 3.544, 18.326], [3.079, 0.679, 21.682], [2.797, 5.519, 21.75], [4.671, 1.956, 22.206], [9.858, -0.497, 25.439], [8.107, 3.601, 25.865], [4.605, 3.6, 25.872], [6.337, 7.155, 20.186], [8.109, 0.795, 25.814], [1.11, 8.855, 25.863], [4.617, 7.143, 22.205], [4.663, 4.66, 21.762], [9.788, 7.11, 20.102], [9.857, 8.531, 24.05], [8.106, 8.853, 25.865], [4.607, 6.044, 25.815], [2.859, 4.751, 25.441], [9.854, 0.754, 23.854], [2.86, -0.5, 25.442], [1.104, 6.045, 25.808], [8.087, 9.906, 21.759], [1.103, 0.796, 25.811], [9.724, 0.577, 21.747], [9.773, 5.818, 21.719], [8.078, 1.913, 22.247], [6.358, -0.499, 25.441], [2.86, 3.281, 24.05], [8.106, 2.165, 24.339], [-0.127, 9.697, 20.5], [6.354, 3.282, 24.051], [2.859, 0.754, 23.859], [4.608, 8.852, 25.868], [0.818, 3.133, 20.32], [6.352, 6.005, 23.859], [5.426, 1.455, 15.837], [6.355, 8.532, 24.049], [1.146, 1.631, 21.92], [9.857, 6.003, 23.855], [8.106, 7.416, 24.339], [6.356, 4.75, 25.443], [1.128, 8.115, 20.334], [2.732, 3.91, 20.407], [8.016, 8.468, 20.263], [4.633, 9.907, 22.126], [4.489, 8.459, 20.666], [1.11, 3.603, 25.865], [2.859, 6.004, 23.857], [4.611, 0.795, 25.817], [6.489, 1.855, 20.16], [8.109, 6.042, 25.809], [4.687, 3.155, 20.221], [6.367, 5.807, 21.731], [9.858, 3.279, 24.05], [4.607, 7.414, 24.34], [1.109, 2.165, 24.337], [9.858, 4.751, 25.438], [8.202, 9.149, 18.451], [6.322, 0.532, 21.737], [2.287, 4.27, 15.622], [4.606, 2.164, 24.342], [6.356, 0.756, 23.857], [8.048, 7.242, 15.242], [3.646, 1.336, 19.903], [6.528, 4.454, 20.088], [1.037, 5.592, 17.566], [5.792, 0.238, 18.002], [2.583, 9.397, 20.872], [9.264, 2.118, 15.149], [10.343, 6.304, 15.532], [9.57, 1.794, 20.157], [4.749, 0.317, 13.875], [8.864, 2.158, 11.205], [4.093, 5.688, 14.836], [3.029, 2.2, 16.946], [6.268, 5.589, 15.947], [2.329, 10.193, 12.893], [4.149, 8.636, 18.56], [6.976, 3.254, 15.202], [0.306, 4.16, 14.145], [1.435, 8.414, 18.314], [6.158, 9.61, 20.26], [5.243, 5.976, 18.147], [0.927, 4.606, 21.935], [10.308, 10.715, 18.025], [1.084, 8.247, 14.355]]}, "run_times": ["melt and quench of 2 cells with the learned potential PET-MAD, 64 runs (168 atoms): 2,013 to 5,289 s each on 4 vCPUs (AMD EPYC, Intel Xeon).", "r²SCAN relaxation, 127 runs (168 atoms): 137 to 1,746 s each on 16 vCPUs (AMD EPYC, Intel Xeon).", "HSE06 single point, 4 runs (168 atoms): 495 to 1,125 s each on 16 vCPUs (AMD EPYC, Intel Xeon).", "r²SCAN relaxation (168 atoms): 643 s on 16 vCPUs (AMD EPYC)."]}